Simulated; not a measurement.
{"formula": "LaCo2In5", "space_group": "Immm", "property": "orbital make-up of the electronic states", "method": {"name": "r²SCAN, with Löwdin's projections of the states", "program": "our DFT code", "known_error": "In our tests on 61 crystals, our DFT code and VASP agreed within 0.05 eV on a centre and 1 point on a share nine times in ten, but another choice of orbitals often changes a share by 10 to 60% of itself, and typically moves a centre by 0.1 eV, or by 0.3 for an early metal's d and 0.7 for a metal's p."}, "notes": ["Our DFT code projects the states on free atoms' orbitals, made orthogonal by Löwdin's method, and our own script averages over energy, so counts and shares are approximate.", "A shell's centre is the mean energy of the middle 80% of its filled states, over all its element's atoms, and its marks are the means around their 10% and 90% points. Its count includes its share of the bonds, so a formally empty shell has one too.", "Energies are from the Fermi level, and states are counted down to −12 eV, or −17 for La 5d, In 5s and In 5p. A shell may have gaps between its marks, so its centre is a mean and needn't be a level. Weight in a distant band can pull a mark far out, and the centre too.", "Densities of states are of both spins, and are converged to about 5%, except beside narrow peaks and in dips. Those at the Fermi level are averaged over about 0.1 eV, so beside a steep edge they take in its tail.", "The rest of the states lies in shells that aren't named, such as most elements' outer s, or in no orbital, as between the atoms. Most metals' empty p shells aren't projected on, so their neighbours' counts and shares take in part of that weight.", "The d shell of La is wide enough to take in part of the neighbours' states, so its weight in the filled states and at the Fermi level can be too high.", "The f shell of La is empty in the free atom, so its count is mixed in from other states, and its weight in the filled states and at the Fermi level depends much on the projection.", "These states are calculated without spin–orbit coupling, which would split In 5p.", "The remaining notes are on the crystal's structure and ground state.", "r²SCAN puts the magnetic metals Cr, Fe and Co too low in energy beside many of their compounds, so one that has been made can seem unstable, most of all where that element is among its competing phases.", "r²SCAN can give a metal moments that are too large, or that the real one lacks, and can choose the wrong order."], "structure": {"cell": {"a": 4.305, "b": 7.731, "c": 10.472}, "sites": [["La", "2a", 0, 0, 0], ["Co", "4j", 0.5, 0, 0.2563], ["In", "2d", 0.5, 0, 0.5], ["In", "8l", 0, 0.1947, 0.3423]], "relaxed_in": "r²SCAN", "starting_structure": "a guess, made by putting other elements into a structure that a learned potential had relaxed, and scaling its cell"}, "values": {"filled_shells": {"La 5d": {"electrons_per_atom": 2.0, "centre_eV": -2.0, "lower_mark_eV": -5.7, "upper_mark_eV": -0.5}, "La 4f": {"electrons_per_atom": 0.2, "centre_eV": -1.02, "lower_mark_eV": -3.4, "upper_mark_eV": -0.2}, "Co 3d": {"electrons_per_atom": 7.9, "centre_eV": -1.74, "lower_mark_eV": -3.1, "upper_mark_eV": -0.5}, "In 5s": {"electrons_per_atom": 1.1, "centre_eV": -5.78, "lower_mark_eV": -9.1, "upper_mark_eV": -2.1}, "In 5p": {"electrons_per_atom": 2.1, "centre_eV": -3.29, "lower_mark_eV": -7.6, "upper_mark_eV": -0.7}}, "states_at_the_fermi_level_per_eV_per_atom": 0.47, "mean_states_per_eV_per_atom_in_ranges_from_the_fermi_level": {"−1.5 to 0 eV": 0.89, "−0.3 to 0 eV": 0.57, "0 to 0.3 eV": 0.41, "0 to 1.5 eV": 0.48}, "shares_at_the_fermi_level_percent": {"Co 3d": 52, "In 5p": 28, "La 5d": 7, "In 5s": 4, "La 4f": 3, "the rest": 5}, "states_at_the_fermi_level_per_eV_per_atom_of_its_element": {"La 5d": 0.28, "La 4f": 0.11, "Co 3d": 0.97, "In 5s": 0.032, "In 5p": 0.21}}, "ground_state": {"method": "r²SCAN", "program": "our DFT code", "energy_above_hull_meV_per_atom": 125, "magnetic_order": "antiferromagnetic"}, "notes_on_the_results": {"notes": ["Within 1.5 eV of the Fermi level the density of states, per eV and atom and averaged over about 0.1 eV, is highest (1.12) at −1.15 eV. Within 1.5 eV of the Fermi level it is lowest (0.39) at +1.25 eV."]}, "run_times": {"this_property": ["Our DFT code, r²SCAN single point with density of states (16 atoms, 180 k-points, 1,089-point k-mesh for the density of states, spin-polarised): 98 s on 16 vCPUs (AMD EPYC)."]}}